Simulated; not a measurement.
{"step": "Ta(Cp)* → Ta(cyclo[CCHCHCHCH])* + H*", "abbreviations": {"Cp": "cyclopentadienyl, C5H5"}, "face": "ε-TaN(10-11)", "about": "Part of a network of reactions for the thermal atomic layer deposition of TaN on itself. The slab was cut from the crystal at rev-vdW-DF2's lattice (a = 5.210, c = 2.913 Å), and is 9.2 Å thick, with its lowest 58% of atoms held and N outermost. In rev-vdW-DF2 it had the lowest surface energy of 12 endings with the film's own formula, of 4 low-index faces that aren't polar, each in its smallest cell. In rev-vdW-DF2's tests of this slab with Cl, CO and an adatom, a finer k-mesh than the energies' moved an energy of adsorption by up to 0.02 eV (0.7%), a wider cell (where the site was the same) by 0.006 eV (0.3%), and more held layers by 0.03 eV (1.1%), where the percentages are of those energies' mean size. Vibrations are taken on a rigid slab, so by the reduced mass the stretch of a bond to one of its N, other than H's, can be a quarter or more too low. The film is taken to be this form of the crystal, though it may grow in another, or be amorphous.", "method": "Plane-wave PAW DFT in our DFT code. rev-vdW-DF2 made the structures and vibrations, from starts that learned potentials proposed, and r²SCAN+rVV10, optB88-vdW and RPBE are single points on those structures. optB88-vdW is close kin to rev-vdW-DF2, so their agreement shows little, and RPBE has no dispersion, so it binds large fragments too weakly. A star marks what is adsorbed. Each fragment is alone in its cell on a clean face, where a film that grows is crowded and rough. Energies are electronic, with no zero-point energy unless they say so. The slab is Ta48N48, with its lowest 56 atoms held, in a cell of 1.12 nm² by 27.5 Å, with a dipole correction. Its k-mesh is 2×2 shifted for structures and 3×3 shifted for energies, which are extrapolated from a Gaussian smearing of 0.2 eV. Each energy had a search for lower electronic states. rev-vdW-DF2's also tested for a magnet, and the other methods have spin only where it found one. Wavenumbers are with the slab held still, so by the reduced mass the stretch of a bond to one of its atoms is too low, by up to about half where that atom is much the lighter. Reactants and products are each at their lowest found, and apart, from runs that aren't among those timed here. Atoms count as bonded within 1.22 times the sum of their covalent radii plus 0.1 Å, and hollows of different stacking aren't told apart.", "search": "The learned potential PET-MAD began 18 scans and 40 guesses with the bonds half made, and refined the lowest, which it also tried at 24 other places. Another learned potential climbed from 32 copies of the lowest tops. DFT tried 2 of the lowest paths, and a lower one may exist. Moves between sites and conformers are taken to be faster than the step. One calculator jumped between all these structures, which is the likely cause of any warning on its trajectory's energy.", "known_errors": ["Against 15 barriers of small molecules on Ru, Rh, Ir and NiAl, derived from measurements (three are those of functionals that match molecular beams, one of them RPBE), the mean absolute error was 0.41 eV (46% of the mean size) in rev-vdW-DF2, 0.50 (55%) in r²SCAN+rVV10, 0.35 (39%) in optB88-vdW and 0.16 (18%) in RPBE. On average rev-vdW-DF2 put the 7 from the gas 0.56 eV (77%) too low, the 5 splittings on the surface 0.29 eV (31%) too low and the 3 recombinations 0.28 eV (22%) too high. In rev-vdW-DF2, 29 differences between them of over 0.2 eV (0.87 on average) were 58% off, and 86% had the right sign. So rev-vdW-DF2 missed our pass mark (0.2 eV and 25%, with differences under 50% off and 85% right in sign). RPBE met it. Trends between faces are barely tested. No measured case had a halogen, a precursor or a large ligand, or was on Mo or a silicide.", "In all 26 whole reactions that were checked against tabulated enthalpies (of metal halides, carbonyls and RuO₄), all four methods put the way from the gaseous precursor to the film too far uphill, by a mean 1.6 to 1.9 eV a molecule (47% to 57% of the mean size). Their spread doesn't show this error, and how it's shared among the steps is unknown.", "A random 162 steps were searched again on PET-MAD alone, about three times as hard and from another seed. In rev-vdW-DF2 its top was over 0.1 eV lower (about 14% of a typical barrier) in 24, and that much higher in 11. Only 10 of the lower ones were converged saddles that lead to the products, and those were at most 0.5 eV lower.", "As a test of the program alone, VASP made r²SCAN+rVV10 single points on the same structures for 1099 steps of smaller fragments without spin. Its barriers differed from our DFT code's by a mean 0.004 eV (0.6% of their mean size), and by at most 0.03."], "outcome": "The top is a saddle that was converged on DFT's forces, with a negative curvature along its mode. DFT relaxations from its two sides gave the structures before and after it. Those could stop at 0.05 eV/Å, so either may be a shelf and no true minimum.", "top_above_the_reactants_eV": {"rev-vdW-DF2": 0.62, "r²SCAN+rVV10": 0.66, "optB88-vdW": 0.68, "RPBE": 0.75, "range": "0.13 eV, 19% of their mean size (0.06 eV without RPBE)"}, "reaction_energy_eV": {"rev-vdW-DF2": -0.44, "r²SCAN+rVV10": -0.5, "optB88-vdW": -0.4, "RPBE": -0.2, "range": "0.30 eV, 78% of their mean size (0.10 eV without RPBE)", "signs": "agree"}, "rates": {"about": "By transition-state theory, at kT/h over the highest in free energy of the top and the two sides, with no tunnelling, diffusion or count of equivalent paths. Where two fragments meet, a constant is per site, and is to be multiplied by both coverages. The adsorbate's atoms vibrate harmonically on a rigid slab, with imaginary modes and those under 50 cm⁻¹ raised to that, which understates the entropy of what is loosely bound.", "°C": [200, 300, 400], "forward": {"rev-vdW-DF2_zero_point_change_to_the_top_eV": -0.13, "rev-vdW-DF2_prefactor_over_the_top_at_300_°C_per_s": "2.2e+12", "log10_rate_constant_per_s": {"rev-vdW-DF2": [7.0, 8.0, 8.7], "r²SCAN+rVV10": [6.6, 7.7, 8.4], "optB88-vdW": [6.4, 7.5, 8.3], "RPBE": [5.7, 6.9, 7.7], "range": [1.3, 1.1, 1.0], "range_without_RPBE": [0.6, 0.5, 0.4]}}, "backward": {"rev-vdW-DF2_zero_point_change_to_the_top_eV": -0.03, "rev-vdW-DF2_prefactor_over_the_top_at_300_°C_per_s": "2.1e+13", "log10_rate_constant_per_s": {"rev-vdW-DF2": [2.2, 4.2, 5.6], "r²SCAN+rVV10": [1.2, 3.3, 4.9], "optB88-vdW": [2.0, 4.1, 5.5], "RPBE": [3.4, 5.2, 6.4], "range": [2.2, 1.9, 1.5], "range_without_RPBE": [1.0, 0.9, 0.7]}}}, "in_rev-vdW-DF2": {"apart": {"Ta(Cp)*": "Ta to 2 N and 4 Ta; C to 1 Ta", "Ta(cyclo[CCHCHCHCH])*": "Ta to 2 N and 4 Ta; C to 1 Ta (×2)", "H*": "H to 2 Ta"}, "along_the_path": {"before": {"eV_against_the_top_on_the_structures_mesh": -0.62, "parting_C2–H3_Å": 1.1, "bonded": "Ta to 2 N and 4 Ta; C to 1 Ta"}, "top": {"eV_against_the_top_on_the_structures_mesh": 0.0, "parting_C2–H3_Å": 1.51, "bonded": "Ta to 2 N and 4 Ta; C to 1 Ta; H to 1 Ta"}, "after": {"eV_against_the_top_on_the_structures_mesh": -0.86, "parting_C2–H3_Å": 2.66, "bonded": "Ta to 2 N and 4 Ta; C to 1 Ta; H to 2 Ta"}}, "at_the_top": {"bonds_to_the_slab_Å": {"Ta1–N(s)": [2.02, 2.08], "Ta1–Ta(s)": [2.86, 2.89, 3.0, 3.48], "C2–Ta(s)": [2.29], "H3–Ta(s)": [1.89]}, "own_bonds_Å": {"Ta1–C2": 2.24, "Ta1–C4": 2.42, "C2–C4": 1.45, "Ta1–C6": 2.47, "C4–C6": 1.42, "Ta1–C8": 2.46, "C6–C8": 1.43, "Ta1–C10": 2.31, "C2–C10": 1.46, "C8–C10": 1.42}, "bader_charge_e": 0.42, "bader_charges_e": {"Ta1": 1.45, "C2": -0.44, "C4": -0.17, "C6": -0.16, "C8": -0.15, "C10": -0.18}, "work_function_eV": {"clean": 4.28, "with_it": 3.87}, "d_band_centre_of_the_bonded_atoms_when_clean_eV": 0.95, "largest_move_of_a_slab_atom_Å": 0.18, "wavenumbers_cm-1": "1136i 56 95 143 157 167 207 274 328 402 576 648 755 770 799 819 829 851 896 973 1017 1039 1084 1159 1260 1323 1376 1378 1616 3103 3120 3132 3140", "structure_Å": "Ta1 0.00 0.00 1.00; C2 2.10 -0.33 1.72; H3 3.09 -1.03 0.83; C4 1.73 0.85 2.47; H5 2.13 1.85 2.29; C6 0.64 0.53 3.32; H7 0.10 1.23 3.96; C8 0.42 -0.88 3.26; H9 -0.32 -1.43 3.84; C10 1.30 -1.41 2.29; H11 1.42 -2.46 2.03; Ta(s) -1.75 0.33 -1.27; Ta(s) 0.22 -2.33 -0.87; Ta(s) 0.19 2.93 -0.86; N(s) 0.33 0.89 -0.84; Ta(s) 2.44 0.16 -0.48; N(s) -1.33 -1.26 0.16"}}, "run_times": ["a search for a fragment's poses with the learned potential PET-MAD (107 atoms): 915 s on 16 vCPUs (Intel Xeon).", "a search for a step's saddles with the learned potential PET-MAD (107 atoms): 1,123 s on 16 vCPUs (Intel Xeon).", "rev-vdW-DF2 search for a saddle and its ends in our DFT code, with the learned potential PET-MAD choosing the steps (107 atoms): 946 s on 16 vCPUs (AMD EPYC).", "rev-vdW-DF2 relaxation of a slab in our DFT code (96 atoms): 72 s on 16 vCPUs (AMD EPYC).", "rev-vdW-DF2 single point on a slab in our DFT code, with a search for lower electronic states, 3 runs (96 to 107 atoms): 88 to 2,349 s each on 16 vCPUs (AMD EPYC, Intel Xeon).", "r²SCAN+rVV10 single point on a slab in our DFT code, with a search for lower electronic states, 2 runs (96 to 107 atoms): 280 to 1,278 s each on 16 vCPUs (AMD EPYC, Intel Xeon).", "optB88-vdW single point on a slab in our DFT code, with a search for lower electronic states, 2 runs (96 to 107 atoms): 127 to 199 s each on 16 vCPUs (Intel Xeon).", "RPBE single point on a slab in our DFT code, with a search for lower electronic states, 2 runs (96 to 107 atoms): 103 to 168 s each on 16 vCPUs (Intel Xeon).", "searches for saddles and their ends with a learned potential, and not DFT (107 atoms): 22 s on one shared H100.", "rev-vdW-DF2 force constants of an adsorbate by finite differences in our DFT code, 2 runs (107 atoms): 849 to 1,105 s each on 16 vCPUs (AMD EPYC)."]}